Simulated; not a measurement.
{"formula": "Rb3KTl2Br6", "space_group": "C2/m", "property": "relaxed structure and formation energy", "method": {"name": "r²SCAN+rVV10", "program": "our DFT code"}, "notes": ["A learned potential took the relaxation's first steps, and DFT finished it. No distortion of lower symmetry was looked for, except any that an order of spins or orbitals brings, so the crystal may be unstable against one.", "The values with spin–orbit coupling rest on a further run, with no atom moved. All the others leave it out. In our tests on six compounds, our DFT code and VASP differed by 0.01 eV per atom on average in the coupling's effect on the formation energy.", "The hull is built from a list of measured and predicted phases of these elements, in the same method. Most of those were relaxed by a learned potential and then loosely by DFT, which in a few left the potential's cell as it was.", "Without spin–orbit coupling, which lowers free atoms of Tl, Pb, Bi and Po, the cohesive energy is too high.", "A label such as Rb1 counts that element's sites, in the structure's order.", "The formation energy is relative to bcc Rb, bcc K, hcp Tl and solid Br₂.", "Our list of phases has no other structure of this formula, so none was compared.", "Without spin–orbit coupling, the gap in r²SCAN+rVV10 of a halide of Tl or Pb is typically about 10% too narrow.", "With spin–orbit coupling a gap in r²SCAN+rVV10 is usually too narrow, so it needn't be nearer the real one than the gap without."], "structure": {"cell": {"a": 8.237, "b": 14.258, "c": 8.203, "beta": 109.54}, "sites": [["Rb", "2a", 0, 0, 0], ["Rb", "4g", 0, 0.3311, 0], ["K", "2d", 0, 0.5, 0.5], ["Tl", "4h", 0, 0.1659, 0.5], ["Br", "4i", 0.2514, 0, 0.7424], ["Br", "8j", 0.2446, 0.3352, 0.7399]], "relaxed_in": "r²SCAN+rVV10", "before_relaxation": {"source": "a calculated one from the Alexandria database", "space_group": "C2/m", "cell": {"a": 8.419, "b": 14.584, "c": 8.395, "beta": 109.51}, "sites": [["Rb", "2a", 0, 0, 0], ["Rb", "4g", 0, 0.3314, 0], ["K", "2d", 0, 0.5, 0.5], ["Tl", "4h", 0, 0.1659, 0.5], ["Br", "4i", 0.2503, 0, 0.742], ["Br", "8j", 0.2454, 0.3348, 0.7405]]}}, "values": {"formation_energy_eV_per_atom": -1.625, "energy_above_hull_meV_per_atom": 16, "cohesive_energy_eV_per_atom": 3.04, "band_gap_eV": 3.99, "gap_is_direct": true, "least_direct_gap_eV": 3.99, "density_g_per_cm3": 4.33, "volume_Å3_per_atom": 37.83, "magnetic_order": "none", "formation_energy_with_spin_orbit_eV_per_atom": -1.594, "band_gap_with_spin_orbit_eV": 3.76, "least_direct_gap_with_spin_orbit_eV": 3.76, "dimensions_of_bonding": 3, "is_polar": false, "nearest_neighbours_Å": {"K–Br": 3.29, "Tl–Br": 3.33, "Rb–Br": 3.39}, "neighbours": {"Rb1": "6 Br (4 at 3.39 and 2 at 3.42 Å) [RbBr₆ octahedron]", "Rb2": "6 Br (2 at 3.39 and 4 at 3.40 Å) [RbBr₆ octahedron]", "K": "6 Br (4 at 3.29 and 2 at 3.30 Å) [KBr₆ octahedron]", "Tl": "6 Br at 3.33 Å [TlBr₆ octahedron]", "Br1": "1 K at 3.30 Å, 2 Tl at 3.33 Å and 3 Rb (2 at 3.40 and 1 at 3.42 Å)", "Br2": "1 K at 3.29 Å, 2 Tl at 3.33 Å and 3 Rb (2 at 3.39 and 1 at 3.40 Å)"}, "lowest_mixture_of_other_formulas": [{"formula": "RbBr", "space_group": "Pm-3m", "share_of_atoms": 0.5, "formation_energy_eV_per_atom": -1.985, "structure_is_from": "the Materials Project"}, {"formula": "TlBr", "space_group": "Pm-3m", "share_of_atoms": 0.333, "formation_energy_eV_per_atom": -0.954, "structure_is_from": "the Materials Project"}, {"formula": "KBr", "space_group": "Fm-3m", "share_of_atoms": 0.167, "formation_energy_eV_per_atom": -1.979, "structure_is_from": "the Materials Project"}], "energy_above_that_mixture_meV_per_atom": 16}, "notes_on_the_results": {"notes": ["Through its 6 Br, Tl shares edges with 3 Tl. That count leaves out Rb and K.", "The RbBr in the mixture lies 3 meV per atom below its usual form, which is in space group Fm-3m (COD 9009737).", "No moments survive from a start with parallel spins.", "The band gap is direct, at the zone-boundary point k = (0, 0, 0.5). Here k is in the reciprocal axes of the conventional cell."], "on_the_method": {"known_error": "On compounds with a large volume per atom in our tests, it missed measured formation enthalpies by 0.06 eV per atom and volumes by 1.7% on average. Its competing phases and elements may have used any of our builds. Put on one zero, their energies agreed within 0.13 meV per atom in nine of ten, but about one magnetic run in fifty ended in another state."}}, "run_times": {"relaxation_and_ground_state": ["The learned potential PET-MAD, first guess at the structure, which DFT may not use (12 atoms): 17 s on 4 vCPUs (AMD EPYC).", "Our DFT code, r²SCAN+rVV10 single point, 2 runs (12 atoms): 12 s (20 k-points) and 28 s (3×3×3 k-mesh, spin-polarised) on 4 vCPUs (Intel Xeon).", "Our DFT code, r²SCAN+rVV10 relaxation, 2 runs (12 atoms): 13 s (100 k-points, 2 steps) and 21 s (3×3×3 k-mesh, 5 steps) on 16 vCPUs (Intel Xeon).", "Our DFT code, r²SCAN+rVV10 single point with band energies, 2 runs (12 atoms, 3×3×3 k-mesh): 12 s (bands at 33 k-points) and 23 s (bands at 75 k-points) on 16 vCPUs (Intel Xeon).", "Our DFT code, r²SCAN+rVV10+SOC single point with band energies, 2 runs (12 atoms, 20 k-points): 10 s (bands at 12 k-points) and 24 s (with a search for the band edges over many further k-points) on 16 vCPUs (Intel Xeon).", "Together these used 31 vCPU-minutes."]}}